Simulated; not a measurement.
{"formula": "Nb3Fe7CoAl", "space_group": "P3m1", "property": "plasma frequency and Fermi velocity", "method": {"name": "r²SCAN", "program": "The DFT code and BoltzTraP2 26.3.1", "known_error": "In our tests on 28 metals, its plasma frequencies missed the measured ones by 13% in the median and were mostly too high, most of all in the magnets Fe and FeSn, at 1.7 and 2.6 times the measured."}, "notes": ["BoltzTraP2 interpolated the bands from 419 irreducible k-points. The sums over the Fermi surface are at 300 K, without spin–orbit coupling. The plasma frequency is Drude's, unscreened. All electrons are taken to have one mean free path λ, which isn't calculated. Correlations that make electrons heavier are left out.", "These are the figures of the magnetic order that is given, and can change much with that order.", "The remaining notes are on the crystal's structure and ground state.", "r²SCAN puts the magnetic metals Cr, Fe and Co too low in energy beside many of their compounds, so one that has been made can seem unstable, most of all where that element is among its competing phases.", "r²SCAN can give a metal moments that are too large, or that the real one lacks, and can choose the wrong order."], "values": {"plasma_frequency_eV": 2.21, "rms_fermi_velocity_1e5_m_per_s": 1.91, "resistivity_times_mean_free_path_1e-16_ohm_m2": 21.2, "lowest_plasma_frequency_eV": 1.71, "highest_plasma_frequency_eV": 2.42, "resistivity_times_mean_free_path_along_best_axis_1e-16_ohm_m2": 17.8, "resistivity_times_mean_free_path_along_worst_axis_1e-16_ohm_m2": 34.2, "spin_polarisation_of_current_percent": -9}, "structure": {"cell": {"a": 4.851, "c": 7.863}, "sites": [["Nb", "1a", 0, 0, 0], ["Nb", "1a", 0, 0, 0.3849], ["Nb", "1b", "1/3", "2/3", 0.5056], ["Fe", "1c", "2/3", "1/3", 0.4416], ["Fe", "3d", 0.4971, 0.5029, 0.1897], ["Fe", "3d", 0.8349, 0.1651, 0.6955], ["Co", "1c", "2/3", "1/3", 0.9428], ["Al", "1b", "1/3", "2/3", 0.8817]], "relaxed_in": "r²SCAN", "starting_structure": "a calculated one, made by putting other elements into a structure from the Materials Project or the Crystallography Open Database and relaxing it with the learned potential PET-OMat"}, "ground_state": {"method": "r²SCAN", "program": "dft", "energy_above_hull_meV_per_atom": 64, "magnetic_order": "ferrimagnetic"}, "notes_on_the_results": {"notes": ["The plasma frequency is 2.42 eV in the ab plane and 1.71 along c, with a root mean square of 2.21.", "The resistivity times λ is 17.8 × 10⁻¹⁶ Ω m² in the ab plane and 34.2 along c, with a harmonic mean of 21.2.", "The mean plasma frequency is 1.49 eV for the majority spin and 1.63 eV for the minority spin, which add in squares. In these sums the two spins have 0.48 and 0.20 states per eV and atom, with root-mean-square velocities of 1.53 and 2.58 × 10⁵ m/s. With one relaxation time, the current's spin polarisation is 9%, in favour of the minority spin."]}, "run_times": {"this_property": ["r²SCAN single point with band energies, 6 runs (12 atoms, 800 k-points, spin-polarised): from 43 s (bands at 69 k-points) to 1.8 min (bands at 320 k-points) on 16 vCPUs (AMD EPYC), summing to 6.2 min.", "BoltzTraP2, band interpolation and Boltzmann transport, 3 runs (12 atoms): from 5 s (16 bands, 69 irreducible k-points) to 7 s (17 bands, 419 irreducible k-points) on 4 vCPUs (AMD EPYC), summing to 17 s.", "Together these used 1.7 vCPU-hours."]}}